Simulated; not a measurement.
{"formula": "Ba2ZrIrO6", "space_group": "Fm-3m", "property": "optical response and colour of a metal", "method": {"name": "r²SCAN", "program": "dft", "known_error": "In our tests on 21 metals, its reflectance near 633 nm missed the measured one by 4 percentage points in the median, but by 19 to 28 in copper, TiN and AuAl₂, and in an earlier test by 38 in VN."}, "notes": ["The spectrum is that of independent particles, without local fields or spin–orbit coupling. The free electrons' damping isn't calculated, but taken as 0.1 eV. The transitions between bands are smeared by 0.1 eV, and their lifetimes, which would smooth peaks and dips, are left out.", "A reflectance is a flat surface's at normal incidence, and the colour is that of its mirror reflection in daylight. They and ε are means over polarisations. The film is free-standing and has that mean ε, and the sunlight is AM1.5G. The sphere is far smaller than the wavelength, and a value for a range is a mean over photon energy.", "These are the figures of the magnetic order that is given, and can change much with that order. The plasma energy and colour can be far off if the moments are false.", "The lowest plasmon is taken as the first energy at which ε₁ rises through zero with an ε₂ under 2, or under 5 if that zero is sharp. The strongest peak of energy loss can lie far higher.", "The remaining notes are on the crystal's structure and ground state.", "Without a U, r²SCAN can turn an insulating oxide or halide with moments into a metal.", "The magnetic orders were compared without spin–orbit coupling, which is strong on Ir, and can change which is lowest.", "r²SCAN can give a metal moments that are too large, or that the real one lacks, and can choose the wrong order."], "caution": "The crystal's structure or ground state is in some doubt; see the notes after the results.", "structure": {"cell": {"a": 8.203}, "sites": [["Ba", "8c", 0.25, 0.25, 0.25], ["Zr", "4a", 0, 0, 0], ["Ir", "4b", 0.5, 0.5, 0.5], ["O", "24e", 0.2545, 0, 0]], "relaxed_in": "r²SCAN", "starting_structure": "a calculated one from the Alexandria database"}, "values": {"unscreened_plasma_energy_of_free_electrons_eV": 1.97, "lowest_plasmon_eV": 0.93, "interband_onset_eV": null, "width_of_clear_window_above_plasmon_eV": 1.7, "reflectance_percent": {"450 nm": 19, "550 nm": 16, "633 nm": 14, "650 nm": 14}, "permittivity_at_633_nm": {"ε1": 4.8, "ε2": 0.06}, "interband_ε2": {"0.5 eV": 0.95, "0.75 eV": 0.22, "1 eV": 0.07, "1.25 eV": 0.02, "1.5 eV": 0.0, "2 eV": 0.01, "3 eV": 1.6, "5 eV": 2.3}, "colour_CIELAB": {"L*": 47, "a*": -3, "b*": -5, "C*": 6}, "sunlight_absorbed_by_an_opaque_piece_percent": 81, "daylight_through_a_10_nm_film_percent": 92, "absorption_of_a_small_sphere_in_water_um2_per_um3": {"400 to 700 nm": 2.3, "700 to 1350 nm": 1.0}, "mean_interband_ε2_from_800_to_2500_nm": 0.16}, "ground_state": {"method": "r²SCAN", "program": "dft", "energy_above_hull_meV_per_atom": 2, "magnetic_order": "ferromagnetic"}, "notes_on_the_results": {"notes": ["With the transitions between bands, the lowest plasmon lies at 0.93 eV, where the mean ε₁ rises through zero and ε₂, with the free electrons' part, is 0.58.", "Up to 8 eV, the mean ε₂ of the transitions between bands has local peaks of 1.7 at 2.9 eV, 4.8 at 4.4 eV and 8.2 at 6.8 eV. It is already over 1 at 0.3 eV, the lowest energy that is looked at, so no onset is given. But it falls under 1 higher up. Counting only energies below 5 eV, it stays there longest from 0.50 eV, and that stretch ends at 2.63 eV. It stays under 1 from the plasmon up to 2.63 eV, which is a clear window of 1.70 eV.", "Between 0.5 and 5 eV, a small sphere of it in water absorbs with its most prominent peak at 0.73 eV, where its cross-section for each volume is 63 μm² per μm³ and ε is −3.4 + 1.2i. The sphere's plasmon needs ε₁ near −3.5 and a small ε₂.", "The remaining notes are on the crystal's structure and ground state.", "The Ir ions lie on a symmetry axis and, by a rough count from the net moment, may have their d level partly filled. Uniform strains that split it led to no clearly lower state, but no run started from a Jahn–Teller distortion that alternates from ion to ion. So r²SCAN could have missed a gap that needs such a distortion, or an order of the orbitals or charges.", "Spin–orbit coupling takes the ground state's largest spin moment from 0.45 to 0.25 μB."]}, "run_times": {"this_property": ["r²SCAN single point with independent-particle optics (10 atoms, 1,024 k-points, 107 bands, k·p interpolation between the k-points, spin-polarised): 63 s on 4 vCPUs (AMD EPYC)."]}}